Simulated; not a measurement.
{"formula": "C4H6CuN6Na2O4", "space_group": "P2/c", "property": "relaxed structure and formation energy", "method": {"name": "r²SCAN+rVV10", "program": "dft", "known_error": "On molecular and organic crystals with hydrogen in our tests, none with a Hubbard U, it put 14 formation energies 0.1 eV per atom below their measured enthalpies, and made volumes 5% too small, on average. Its competing phases and elements may have used one too. Put on one zero, their energies agreed within 0.13 meV per atom in nine of ten, but about one magnetic run in fifty ended in another state."}, "notes": ["The hull is built from a list of measured and predicted phases of these elements, in the same method. Most of those were relaxed by a learned potential and then loosely by DFT, which in a few left the potential's cell as it was.", "In our tests the cohesive energies of 22 transition metals missed by 0.4 eV per atom on average, and a compound carries its elements' errors in proportion.", "The formation energy leaves out zero-point energy, which matters with so much hydrogen.", "An organic compound can lie far above the hull and still keep, since its bonds change only over high barriers.", "The groups are judged by their atoms' distances, and leave out bonds to metals.", "A label such as C1 counts that element's sites, in the structure's order.", "Our list of phases has no other structure of this formula, so none was compared.", "r²SCAN makes azides too stable beside N₂. In our tests without dispersion, 11 metal azides all came out below their measured formation enthalpies (Gray and Waddington, 1956, Proc. R. Soc. Lond. A 235, 106), by 0.5 to 1.1 eV for each N₃ group. So an azide can seem stable though the real one would release energy by giving off N₂.", "r²SCAN binds monovalent Cu in oxides too weakly against divalent Cu and the metal, by about 0.1 eV for each Cu atom in our test against measurement. So it makes Cu₂O unstable against CuO and Cu, though the real one is stable.", "Without a U, the gap in r²SCAN+rVV10 of a compound with moments on an open d shell can be several times too narrow.", "r²SCAN+rVV10 can choose the wrong magnetic order, or give one to a crystal that really has none."], "values": {"formation_energy_eV_per_atom": -0.492, "energy_above_hull_meV_per_atom": 264, "cohesive_energy_eV_per_atom": 4.47, "band_gap_eV": 1.38, "gap_is_direct": true, "least_direct_gap_eV": 1.38, "density_g_per_cm3": 2.12, "volume_Å3_per_atom": 10.62, "magnetic_order": "antiferromagnetic", "kind_of_order_is_decided_in_this_method": true, "net_moment_μB_per_formula_unit": 0.0, "covalent_groups_of_non_metals_per_formula_unit": {"C2H3O2": 2, "N3": 2}, "dimensions_of_bonding": 3, "is_polar": false, "nearest_neighbours_Å": {"C–H": 1.09, "N–N": 1.15, "C–O": 1.25, "Cu–N": 1.93, "Na–O": 2.33}, "neighbours": {"Na": "4 O at 2.33 to 2.59 Å and 2 N at 2.42 and 2.50 Å", "Cu": "2 N at 1.93 Å and 4 O (2 at 1.99 and 2 at 2.79 Å) [2 more N at 2.78 Å]", "C1": "2 O at 1.25 and 1.29 Å (122° apart) and 1 C at 1.50 Å", "C2": "3 H at 1.09 Å and 1 C at 1.50 Å", "O1": "1 C at 1.29 Å, 1 Cu at 1.99 Å (C–O–Cu 111°) and 2 Na at 2.35 and 2.59 Å", "O2": "1 C at 1.25 Å, 2 Na at 2.33 and 2.34 Å and 1 Cu at 2.79 Å", "N1": "1 N at 1.20 Å, 1 Cu at 1.93 Å (N–N–Cu 124°) and 1 Na at 2.42 Å", "N2": "2 N at 1.15 and 1.20 Å (177° apart)", "N3": "1 N at 1.15 Å and 1 Na at 2.50 Å", "H1, H2 and H3": "1 C at 1.09 Å"}, "shortest_distances_of_other_pairs_Å": {"Cu–C": 2.73, "Na–Na": 3.36, "Na–Cu": 3.41}, "lowest_mixture_of_other_formulas": [{"formula": "NH4CH2O2N", "space_group": "Ibam", "share_of_atoms": 0.478, "formation_energy_eV_per_atom": -0.731, "structure_is_from": "the Materials Project"}, {"formula": "NaCON", "space_group": "R-3c", "share_of_atoms": 0.348, "formation_energy_eV_per_atom": -1.156, "structure_is_from": "our own calculations"}, {"formula": "N2", "space_group": "P4_2/mnm", "share_of_atoms": 0.087, "formation_energy_eV_per_atom": -0.047, "structure_is_from": "the Materials Project"}, {"formula": "C", "share_of_atoms": 0.043}, {"formula": "Cu", "share_of_atoms": 0.043}], "energy_above_that_mixture_meV_per_atom": 264}, "measured": ["Measured at 150 K: a = 6.669 Å, b = 7.872 Å, c = 11.386 Å and β = 121.33° (Acta Crystallographica E, 2005; COD 2205004). The relaxed volume is 4.3% smaller. In the measured cell, the relaxed fractional coordinates put every atom but H within 0.09 Å of its measured place, and every H within 0.22 Å. A measured place of H is often rough, above all where it was found with X-rays, which hardly see H and put it too near the atom that it is bonded to.", "Measured: volume 11.10 Å³/atom (150 K, diffraction)."], "structure": {"cell": {"a": 6.624, "b": 7.781, "c": 11.137, "beta": 121.68}, "sites": [["Na", "4g", 0.2238, 0.1522, 0.1077], ["Cu", "2e", 0, 0.8813, 0.25], ["C", "4g", 0.3034, 0.1349, 0.4163], ["C", "4g", 0.4018, 0.2797, 0.5209], ["O", "4g", 0.1205, 0.0568, 0.4019], ["O", "4g", 0.3954, 0.0936, 0.3473], ["N", "4g", 0.0096, 0.2827, 0.6227], ["N", "4g", 0.1011, 0.4212, 0.6582], ["N", "4g", 0.1891, 0.4452, 0.1871], ["H", "4g", 0.2763, 0.3865, 0.4794], ["H", "4g", 0.4207, 0.2399, 0.6202], ["H", "4g", 0.4286, 0.323, 0.9615]], "relaxed_in": "r²SCAN+rVV10", "before_relaxation": {"source": "a measured one from the Crystallography Open Database", "space_group": "P2/c", "cell": {"a": 6.669, "b": 7.872, "c": 11.386, "beta": 121.33}, "sites": [["Na", "4g", 0.2224, 0.1546, 0.1065], ["Cu", "2e", 0, 0.882, 0.25], ["C", "4g", 0.3004, 0.1339, 0.4114], ["C", "4g", 0.395, 0.2778, 0.5122], ["O", "4g", 0.1193, 0.0553, 0.3984], ["O", "4g", 0.3915, 0.0943, 0.3435], ["N", "4g", 0.0039, 0.2805, 0.6223], ["N", "4g", 0.096, 0.4177, 0.6554], ["N", "4g", 0.1828, 0.4503, 0.1812], ["H", "4g", 0.2846, 0.3732, 0.4761], ["H", "4g", 0.4152, 0.2404, 0.5998], ["H", "4g", 0.4533, 0.3138, 0.9735]]}}, "notes_on_the_results": {"notes": ["DFT reaches this structure both by itself and after a learned potential has taken the relaxation's first steps. No distortion of lower symmetry was looked for, except any that an order of spins or orbitals brings, so the crystal may be unstable against one.", "Through its 4 O and 2 N, Na shares edges with 2 Na and 2 Cu, and a corner with 1 Cu. Through its 4 O and 2 N, Cu shares edges with 4 Na, and corners with 2 Na. That count leaves out C.", "The formation energy is relative to bcc Na, fcc Cu, graphite, O₂ molecules, N₂ molecules and H₂ molecules.", "The relaxed crystal is itself among the listed phases, and the Materials Project or the COD lists a sample in its space group.", "The band gap is direct, at the zone-boundary point k = (0.5, 0.5, −0.5). The valence bands are as high at the zone-boundary point k = (0, 0, 0.5), to within 0.01 eV. The conduction bands are as low at the zone-boundary point k = (0, 0.5, 0.5), to within 0.01 eV. Here k is in the reciprocal axes of the conventional cell."]}, "run_times": {"relaxation_and_ground_state": ["The learned potential PET-MAD, first guess at the structure, which DFT may not use (46 atoms): 23 s on 4 vCPUs (AMD EPYC).", "r²SCAN+rVV10 single point, 21 runs (spin-polarised): from 10 s (46 atoms, 12 k-points, light settings) to 45 s (46 atoms, 80 k-points) on 16 vCPUs (AMD EPYC), summing to 5.8 min.", "r²SCAN+rVV10 single point (46 atoms, 12 k-points, light settings): 15 s on 4 vCPUs (AMD EPYC).", "r²SCAN+rVV10 relaxation, 3 runs (46 atoms, spin-polarised): from 33 s (12 k-points, 9 steps) to 63 s (24 k-points, 10 steps) on 16 vCPUs (AMD EPYC), summing to 2.2 min.", "r²SCAN+rVV10 single point with band energies, 2 runs (46 atoms, 80 k-points, spin-polarised): 92 s (bands at 63 k-points) and 1.8 min (bands at 73 k-points) on 16 vCPUs (AMD EPYC).", "Together these used 3.0 vCPU-hours."]}}